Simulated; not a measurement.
{"formula": "SrLaON", "space_group": "R3m", "property": "band gap", "method": {"name": "HSE06, without phonons or spin–orbit coupling, but for the values that name the coupling", "program": "dft", "known_error": "In our tests on 150 semiconductors to which it gave 1 to 4 eV, HSE06 missed the measured gap by 0.3 eV on average, and was up to about 1 eV too narrow in ionic ones."}, "notes": ["In our tests on 16 gaps under 4 eV, HSE06 with the coupling was 0.2 eV narrower than measured on average, and it can be 1 eV narrower in an ionic crystal.", "Coordinates of k are in the reciprocal axes of the conventional cell."], "values": {"band_gap_eV": 2.68, "gap_type": "direct", "valence_top_at": "zone-boundary point k = (0, 0.5, 1)", "conduction_bottom_at": "zone-boundary point k = (0, 0.5, 1)", "least_direct_gap_eV": 2.68, "band_gap_with_spin_orbit_eV": 2.61}, "structure": {"cell": {"a": 3.722, "c": 18.144}, "sites": [["Sr", "3a", 0, 0, 0], ["La", "3a", 0, 0, 0.4969], ["O", "3a", 0, 0, 0.2518], ["N", "3a", 0, 0, 0.7624]], "relaxed_in": "r²SCAN", "starting_structure": "a calculated one from the Alexandria database"}, "ground_state": {"method": "r²SCAN", "program": "dft", "energy_above_hull_meV_per_atom": 29, "band_gap_eV": 1.96, "magnetic_order": "none"}, "notes_on_the_results": {"notes": ["The gap with spin–orbit coupling is HSE06's, less the 0.07 eV that the coupling takes from the gap in r²SCAN on this structure."]}, "run_times": {"this_property": ["HSE06 single point with band energies (4 atoms, 108 k-points, bands at 3 k-points): 12 s on 16 vCPUs (AMD EPYC).", "r²SCAN+SOC single point with band energies (4 atoms, 108 k-points, with a search for the band edges over many further k-points): 18 s on 4 vCPUs (AMD EPYC).", "Together these used 4.4 vCPU-minutes.", "Of these, the runs added for a study of the band edges with spin–orbit coupling (methods run: r²SCAN+SOC) used 72 vCPU-seconds.", "A calculation may also rest on runs that weren't added for it."]}}